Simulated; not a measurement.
{"formula": "InAlSb2", "space_group": "P-4m2", "property": "point defect", "of": {"defect": "In on Al's site"}, "method": {"name": "HSE06 supercell at one k-point, with the atoms held where r²SCAN+rVV10 left them after a search in PBEsol, and corrected for its size", "program": "VASP 6.6.1, with our DFT code for the band gap and the permittivities, and pydefect 0.10.1 for the correction", "known_error": "This sort of defect wasn't checked systematically, but donors' levels deeper than 0.1 eV were 0.3 eV from measured ones on average, and anion vacancies' 0.5 eV."}, "notes": ["Charges from +2 to −2 were calculated, in a supercell of 48 atoms whose images lie 11.8 Å apart. There, at one mean-value k-point, away from Γ, VASP relaxed 14 defect structures with PBEsol, and then, with r²SCAN+rVV10, the best at each charge that the defect held. A relaxation stops, often at its first step in the second functional, once it is predicted to gain under 4 meV more in the first or 8 meV in the second, and that gain is counted. One that runs out of steps may have up to 50 meV left. The size correction (after Kumagai and Oba) uses a static permittivity of 13.5 to 13.8 by axis.", "An electron that might trap itself beside it wasn't sought. Only the nearest neighbours are listed, so longer bonds may be left out.", "The remaining notes are on the crystal's structure and ground state.", "Without spin–orbit coupling, a narrow gap in r²SCAN+rVV10 of a compound of Sb, Te, Hg or Tl can be too wide as well as too narrow.", "With spin–orbit coupling a gap in r²SCAN+rVV10 is usually too narrow, so it needn't be nearer the real one than the gap without."], "values": {"host_band_gap_eV": 1.26, "stable_charges": [0], "transition_levels": []}, "structure": {"cell": {"a": 4.476, "c": 6.34}, "sites": [["In", "1a", 0, 0, 0], ["Al", "1c", 0.5, 0.5, 0.5], ["Sb", "2g", 0, 0.5, 0.2669]], "relaxed_in": "r²SCAN+rVV10", "starting_structure": "a calculated one from the Materials Project"}, "ground_state": {"method": "r²SCAN+rVV10", "program": "our DFT code", "energy_above_hull_meV_per_atom": 8, "magnetic_order": "none"}, "notes_on_the_results": {"notes": ["VASP then ran HSE06 on one of the defect's structures and on the perfect cell, with the atoms held. Those are the states that were stable in r²SCAN or might become so, and the hybrid hasn't tested any other charge. The valence-band top is the perfect cell's highest level, moved by r²SCAN's step from its k-point to the true top, and the gap of 1.3 eV is HSE06's by our DFT code. These values leave out spin–orbit coupling, which narrows the ground state's gap by 0.22 eV.", "The defect is neutral at every Fermi level, with no level found in the gap. No positive state was found to be stable in the gap. No negative state was found to be stable in the gap.", "Counting from the valence-band top, the study from r²SCAN+rVV10's energies, in the same gap, has no level in the gap.", "At a charge of 0, it has 4 Sb at 2.81 Å, where Al had 4 Sb at 2.68 Å.", "The remaining notes are on the crystal's structure and ground state.", "The crystal lies 8 meV per atom above another structure of this formula, one from Alexandria in space group I-42d."]}, "run_times": {"this_property": ["Our DFT code, r²SCAN single point, 2 runs (4 atoms): 3 s (294 k-points) and 6 s (72 k-points) on 4 vCPUs.", "Our DFT code, r²SCAN single point with band energies, 3 runs (4 atoms): from 4 s (245 k-points, bands at 4 k-points) to 13 s (72 k-points, bands at 66 k-points) on 4 vCPUs (Intel Xeon), summing to 27 s.", "Our DFT code, HSE06 single point with band energies (4 atoms, 108 k-points, bands at 2 k-points): 17 s on 16 vCPUs (AMD EPYC).", "Our DFT code, r²SCAN DFPT Γ-point phonons, permittivity and Born charges with their ground state (4 atoms, 245 k-points, further k-points of its own for the field's response): 78 s on 4 vCPUs (Intel Xeon Platinum 8488C).", "pydefect, finite-size charge corrections, 11 runs: 2 to 3 s each on 4 vCPUs, summing to 23 s.", "Its runs, timed or not, include those on the perfect crystal, and the semilocal search for the defect's structures."]}}